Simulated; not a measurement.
{"formula": "Zn2MnWN4", "space_group": "I-42m", "property": "effective masses", "method": {"name": "r²SCAN without spin–orbit coupling or phonons, as the bare bands' conductivity masses, averaged over each edge's carriers at 300 K", "program": "The DFT code and BoltzTraP2 26.3.1", "known_error": "We have no test on magnets, whose masses depend strongly on the functional."}, "notes": ["A carrier's mass is the harmonic mean over directions.", "The distance to the next band is the least at one k-point, among the states within 0.1 eV of the edge.", "The moments are held in their order, which a real crystal may have lost at 300 K. Another order, even of nearly the same energy, can halve or double a heavy mass.", "The remaining notes are on the crystal's structure and ground state.", "r²SCAN can choose the wrong magnetic order, or give one to a crystal that really has none."], "caution": "Some of these results are doubtful; see the notes after them.", "structure": {"cell": {"a": 4.674, "c": 9.058}, "sites": [["Zn", "4d", 0, 0.5, 0.25], ["Mn", "2a", 0, 0, 0], ["W", "2b", 0, 0, 0.5], ["N", "8i", 0.2313, 0.2313, 0.3803]], "relaxed_in": "r²SCAN", "starting_structure": "a calculated one from the Alexandria database"}, "values": {"electron_mass_mₑ": 0.74, "electron_masses_by_direction_mₑ": {"in the ab plane": 1.1, "along c": 0.44}, "electron_density_of_states_mass_mₑ": 0.76, "effective_density_of_conduction_states_at_300_K_per_cm3": 1.7e+19, "distance_to_the_next_conduction_band_of_its_spin_eV": 0.38, "hole_mass_mₑ": 1.0, "hole_masses_by_direction_mₑ": {"in the ab plane": 0.98, "along c": 1.0}, "hole_density_of_states_mass_mₑ": 1.5, "effective_density_of_valence_states_at_300_K_per_cm3": 4.6e+19, "distance_to_the_next_valence_band_of_its_spin_eV": 0.96}, "ground_state": {"method": "r²SCAN", "program": "dft", "energy_above_hull_meV_per_atom": 13, "magnetic_order": "antiferromagnetic"}, "notes_on_the_results": {"notes": ["The gap of these bands, 1.25 eV, is well under HSE06's, 2.33, but HSE06 can overstate the gaps of such compounds, so either may be the nearer.", "The magnetic cell is twice as large as the crystal's primitive cell. That folds the bands, so the next band can be the same one, brought from another wavevector.", "The remaining notes are on the crystal's structure and ground state.", "Without a U, the gap in r²SCAN of a compound with moments on an open d shell can be several times too narrow."]}, "run_times": {"this_property": ["r²SCAN single point with band energies, 7 runs (16 atoms, 192 k-points, spin-polarised): from 13 s (bands at 1 k-point) to 57 s (bands at 248 k-points) on 16 vCPUs (AMD EPYC), summing to 4.2 min.", "BoltzTraP2, band interpolation and Boltzmann transport (16 atoms, 6 bands, 582 irreducible k-points): 33 s on 4 vCPUs (AMD EPYC).", "Together these used 69 vCPU-minutes."]}}